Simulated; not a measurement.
{"material": "amorphous Ge₄₈Se₂₇Te₂₅", "nominal_atomic_percent": {"Ge": 48.0, "Se": 27.0, "Te": 25.0}, "how_its_cells_were_made": "A learned potential (a NEP) cooled 6 melts of about 100 atoms (starting temperature 1200 K) at 0.7 K/ps, under 0.3 GPa, and another, PET-MAD, annealed them. VASP, in r²SCAN+rVV10 without spin, then relaxed each glass's atoms and volume at 0 K. The melts were cooled under a load, which was chosen to bring six trial glasses near their measured densities. So fast a quench leaves more disorder than a real glass has, and the composition may really crystallise or unmix.", "cell": "Number 6 of 6. One cell's values scatter about the glass's.", "atoms_in_the_cell": {"Ge": 48, "Se": 27, "Te": 25}, "structure": {"method": "A learned potential's quench, last relaxed in r²SCAN+rVV10 by our DFT code.", "cubic_cell_side_angstrom": 14.149, "positions_angstrom": {"Ge": [[4.11, 6.75, 5.67], [11.66, 6.04, 6.18], [9.07, 12.03, 4.56], [7.73, 6.72, 6.76], [1.54, 8.96, 4.39], [11.63, 10.41, 6.97], [4.51, 4.08, 12.86], [12.04, 8.26, 2.59], [6.8, 8.09, 10.59], [3.36, 4.44, 4.84], [9.64, 8.56, 13.5], [13.75, 11.84, 12.63], [12.96, 0.88, 4.54], [6.15, 10.19, 11.68], [0.93, 4.03, 4.65], [11.96, 1.3, 12.45], [13.4, 4.92, 1.34], [12.58, 0.12, 7.95], [4.72, 7.34, 9.57], [6.49, 9.72, 0.71], [6.3, 10.36, 7.62], [7.34, 1.55, 3.68], [13.45, 7.41, 12.54], [5.96, 12.61, 10.88], [2.52, 13.53, 10.61], [8.48, 9.33, 3.53], [8.12, 1.39, 13.37], [3.83, 0.91, 12.01], [14.03, 6.07, 9.27], [9.24, 5.66, 2.66], [3.84, 0.04, 4.58], [4.87, 9.84, 3.86], [1.78, 1.56, 7.41], [13.37, 2.38, 0.78], [8.69, 3.13, 5.02], [0.7, 3.26, 12.16], [10.32, 11.4, 10.77], [10.56, 7.34, 10.13], [2.87, 6.57, 11.08], [3.39, 6.37, 13.57], [8.3, 1.69, 10.53], [0.77, 12.44, 2.29], [7.63, 13.78, 7.4], [10.87, 2.12, 1.57], [9.85, 2.61, 7.22], [11.33, 11.53, 3.58], [2.82, 11.69, 13.94], [5.34, 2.35, 2.37]], "Se": [[10.64, 3.63, 3.54], [4.62, 9.37, 13.41], [8.01, 10.73, 13.24], [11.41, 9.25, 11.79], [12.28, 5.64, 11.12], [4.21, 9.42, 8.59], [6.39, 13.92, 4.98], [2.77, 2.45, 13.57], [6.59, 8.9, 5.3], [10.13, 2.97, 13.54], [7.55, 2.1, 8.08], [10.17, 7.37, 4.31], [2.45, 11.33, 11.46], [10.8, 10.17, 1.63], [9.36, 10.37, 6.35], [0.97, 5.46, 13.62], [7.37, 7.8, 1.69], [8.18, 13.34, 10.29], [4.16, 0.34, 2.09], [1.0, 8.02, 10.58], [3.89, 4.24, 2.49], [6.0, 11.36, 2.31], [12.55, 13.35, 2.58], [3.89, 2.35, 5.92], [8.08, 9.04, 8.86], [5.43, 13.6, 13.06], [12.96, 10.39, 4.97]], "Te": [[0.88, 13.82, 14.02], [0.49, 10.22, 0.6], [0.8, 1.98, 2.95], [5.09, 2.74, 10.62], [11.1, 12.9, 13.0], [0.31, 0.62, 10.23], [3.18, 11.09, 5.27], [12.37, 8.09, 7.88], [11.33, 6.43, 0.62], [5.5, 5.5, 7.92], [12.58, 11.77, 9.05], [1.63, 7.24, 6.54], [1.97, 4.33, 9.95], [13.84, 3.33, 6.83], [0.6, 13.6, 6.07], [9.74, 5.25, 8.01], [7.08, 5.13, 4.57], [8.9, 0.27, 1.89], [4.47, 13.48, 8.84], [3.54, 7.94, 2.76], [10.16, 14.02, 6.11], [0.02, 6.18, 3.53], [8.23, 6.57, 12.09], [10.97, 1.73, 9.98], [6.62, 3.44, 0.3]]}}, "density": {"method": "The volume that VASP's r²SCAN+rVV10 gave after the learned potential's quench.", "known_error": "It was about 4% under the measured density in 32 chalcogenide glasses and films.", "g_per_cm3": 5.16}, "thermal_conductivity": {"method": "Calculated by the harmonic theory of Allen and Feldman, in r²SCAN+rVV10 without spin, by our plane-wave PAW DFT code. That relaxed the cell's atoms again at its volume, to 0.003 eV/Å, and found its force constants by perturbation theory, at 300 eV and Γ. They were interpolated to 4×4×4 wavevectors, with the long-ranged forces of the Born charges. A mode's diffusivity sums its couplings to the others by the heat flux, and we gave that sum's delta function a Gaussian's standard deviation of 0.36 meV, which is four spacings of the lower half of the modes. The modes have Bose–Einstein statistics, and the structure is frozen at every temperature. Anharmonicity, the long free paths of sound waves, any electrons' heat and a film's interfaces are left out.", "known_error": "It usually reads low, and it failed its check on changes. For about 35 chalcogenide glasses and films at room temperature, it gave a median of about 0.75 of the measured value, and 0.6 to 1.15 for eight in ten. Most bulk selenides read about 0.7, as did Ge₂Sb₂Te₅, the best-measured film, while one laboratory's films and two Te-rich glasses mostly read high. It followed the changes among bulk Ge–Ga–Se glasses, but among like tellurides it did worse than assuming none. Other temperatures are unchecked, and many such glasses soften or crystallise below 600 K.", "at_300_k_w_per_m_k": 0.188, "along_x_y_and_z_at_300_k_w_per_m_k": [0.199, 0.178, 0.187], "by_temperature_w_per_m_k": {"100 K": 0.17, "150 K": 0.18, "200 K": 0.185, "250 K": 0.187, "300 K": 0.188, "400 K": 0.189, "500 K": 0.19, "600 K": 0.19}}, "dielectric_response": {"method": "Perturbation theory in r²SCAN+rVV10 by our DFT code, on one shifted k-point, with the ions' part from the harmonic modes at Γ. One soft mode can dominate that part in a cell.", "known_error": "These weren't checked against measurements, and defect levels in a quenched cell's gap can inflate them. In 99 chalcogenide cells the electronic constant was a median 6% above that of a method in VASP, and the static one 9%. In this cell, the program warned that the k-points may be too few for this response.", "electronic_dielectric_constant": 17.4, "static_dielectric_constant": 31.4, "mean_born_charges_e": {"Ge": 2.38, "Se": -2.27, "Te": -2.11}}, "run_times": ["r²SCAN+rVV10 relaxation, perturbation theory with a field and Allen–Feldman sums in our DFT code (100 atoms): 1,092 s on 16 vCPUs (AMD EPYC)."]}